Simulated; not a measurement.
{"title": "Si₂H₆(g) → Si₂H₅* + H*, at the two atoms of one dimer (bare Si and bare Si) on Si(001)-2×1, with one Ga atom in the nearest like top site that isn't bonded to the site", "sort": "dissociative adsorption", "process": "epitaxy on Si from the vapour, or its doping, pretreatment or contamination", "equation": "Si₂H₆(g) → Si₂H₅* + H*", "surface": "Si(001)-2×1, with one Ga atom in the nearest like top site that isn't bonded to the site: rows of dimers, eight to a cell. It is clean. The site is the two atoms of one dimer (Si and Si), which are bare. In the equation, * marks a group on the surface.", "molecules": ["disilane"], "series": [{"series": "dissociative adsorption, as a guest atom changes (reaction: Si₂H₆(g) → Si₂H₅* + H*; crystal: Si; face: (001)-2×1; cover of the other sites: none; at the two atoms of one dimer (bare Si and bare Si))", "what_changes": "a guest atom", "here": "with one Ga atom in the nearest like top site that isn't bonded to the site"}, {"series": "dissociative adsorption, as the reaction changes (crystal: Si; face: (001)-2×1; cover of the other sites: none; a guest atom: with one Ga atom in the nearest like top site that isn't bonded to the site; at the two atoms of one dimer (bare Si and bare Si))", "what_changes": "the reaction", "here": "Si₂H₆(g) → Si₂H₅* + H*"}], "method": {"slab": "The slab has 7 atomic layers, and was built at the bulk's r²SCAN+rVV10 lattice constants. Its lowest two layers are held, as is the underside's ending of H. The top's reconstruction and cover were chosen, and weren't tested against others. For this record DFT relaxed all but the 64 held atoms of the slab's 144 (GaSi₁₁₁H₃₂), in a periodic cell of 15.37 by 15.37 Å at 90° (2.36 nm²) that is 27.5 Å high.", "dft": "Plane-wave PAW DFT in our DFT code, with a cutoff of 510 eV (around which the plane waves fade out), the single k-point (0.25, 0.25), Gaussian smearing of 0.02 eV and a dipole correction. Each gas is one molecule in a box, at the same cutoff. Structures were converged on r²SCAN+rVV10's own forces, to 0.03 eV/Å unless a doubt says otherwise, by our optimiser, in which a learned potential only chooses the next point. Each energy is then a single point with a search for lower electronic states, magnetic ones included. The values in HSE06-D3(BJ), rev-vdW-DF2 and RPBE are such single points on r²SCAN+rVV10's structures, and not those methods' own minima or saddles. RPBE has no dispersion term, so can put a state that dispersion binds, as it does a large adsorbed molecule, far too high.", "search": "Paths were searched with the potential PET-MAD (PET-MAD-S 1.6, learned from r²SCAN without spin), with D3(BJ) added. From 2 choices of reacting atoms it relaxed 223 poses with the bonds half made, tried to climb from 35 of them to saddles, and drove the bonds from 20 other starts, and found 13 paths, repeats included. Some of those tries were on this slab with its other bare atoms of group IV capped by H, since the potential can let them catch the fragments. A saddle from there was only a first guess on the bare slab. 3 of the lowest paths were then tried in DFT. The record gives one that runs downhill from the gas if there is one, and otherwise the lowest, preferring those without side reactions. Each saddle has a negative curvature in DFT, and was followed down on both sides. A lower path, or another reaction altogether, may exist. Any barrier between the gas and the path's start wasn't searched for in DFT.", "zero_point_terms": "They are harmonic, from the vibrations of 14 atoms at and around the reacting bonds, with all the others held. Each is for r²SCAN+rVV10's own states, and needn't suit a method whose value is between others.", "warnings": "The optimiser's points go through the program's interface for dynamics, which can warn of a trajectory's energy whenever the search jumps to an unrelated structure. A real change of electronic state at a given structure shows against its single point, and is then listed as a doubt."}, "known_errors": ["This sort of step missed our check against measurements. Against 3 measured activation energies of hydrides' and HCl's sticking on Si(001) and Ge(001), with zero-point terms added and the lowest of our mechanisms for each, r²SCAN+rVV10 was off by 0.33 eV on average (98% of their mean size), and too low in each. On the same structures the error was 0.26 eV (77%) in HSE06-D3(BJ), 0.21 eV (62%) in rev-vdW-DF2, 0.19 eV (57%) in RPBE. An apparent activation energy of sticking is only a rough measure of the saddle's energy from the gas.", "In 94 random steps of this kind, a second search with two to four times the tries found a path more than 0.1 eV lower, or one with no barrier, in 6, where barriers averaged 1.0 eV. Six slower ones hadn't ended, and neither search can find a mechanism that wasn't among its routes.", "On our structures, mostly of non-metals, VASP's single points repeated 133 of r²SCAN+rVV10's barriers to 0.008 eV on average (1% of their mean size), and 159 reaction energies to 0.012 eV (1%). A finer k-mesh moved such values by under 0.01 eV on average (under 1%), and by 0.17 eV at most.", "Energies are electronic ones, extrapolated to no smearing, with no zero-point, thermal or entropy terms and no spin–orbit coupling. They hold for this slab and coverage, and the slab's size wasn't varied for this case."], "reacting_bonds": {"site_and_mechanism": "Si₂H₅ goes to a surface Si atom and H to the other", "bonds_to_form": ["Si146–Si12", "H147–Si11"], "bonds_to_break": ["Si146–H147"]}, "outcome": "One saddle was found on the path.", "values": [{"quantity": "barrier", "definition": "The energy of the saddle less that of the adsorbed complex. The path itself starts 0.08 eV above the latter, and no barrier between those two was calculated.", "eV": {"r²SCAN+rVV10": 0.17, "HSE06-D3(BJ)": 0.2, "rev-vdW-DF2": 0.25, "RPBE": 0.23}, "agreement": "The slab's 3 methods with dispersion span 0.08 eV, or 47% of r²SCAN+rVV10's value.", "zero_point_term_to_add_eV": {"r²SCAN+rVV10": -0.02}}, {"quantity": "saddle's energy from the gas", "definition": "The energy of the saddle less that of the reactants apart. It's negative where the saddle lies below the gas's level.", "eV": {"r²SCAN+rVV10": -0.41, "HSE06-D3(BJ)": -0.57, "rev-vdW-DF2": -0.3, "RPBE": 0.35}, "agreement": "The slab's 3 methods with dispersion agree on the sign, and span 0.27 eV, or 66% of r²SCAN+rVV10's value. RPBE, without dispersion, has the opposite sign to r²SCAN+rVV10.", "zero_point_term_to_add_eV": {"r²SCAN+rVV10": 0.0}}, {"quantity": "reverse barrier", "definition": "The energy of the saddle less that of the path's end.", "eV": {"r²SCAN+rVV10": 2.17, "HSE06-D3(BJ)": 2.18, "rev-vdW-DF2": 2.03, "RPBE": 1.98}, "agreement": "The slab's 3 methods with dispersion span 0.15 eV, or 7% of r²SCAN+rVV10's value.", "zero_point_term_to_add_eV": {"r²SCAN+rVV10": -0.04}}, {"quantity": "largest rise", "definition": "Each method's own largest rise from one state to a later one, between the reactants and the products, among the states that it calculated. In r²SCAN+rVV10 it's from the adsorbed complex to the saddle.", "eV": {"r²SCAN+rVV10": 0.17, "HSE06-D3(BJ)": 0.2, "rev-vdW-DF2": 0.25, "RPBE": 0.35}, "agreement": "The slab's 3 methods with dispersion span 0.08 eV, or 47% of r²SCAN+rVV10's value.", "zero_point_term_to_add_eV": {"r²SCAN+rVV10": -0.02}}, {"quantity": "adsorption energy", "definition": "The energy of the adsorbed complex less that of the reactants apart. It's negative where the gas binds, before it reacts. Only places near the reacting sites were searched.", "eV": {"r²SCAN+rVV10": -0.58, "HSE06-D3(BJ)": -0.76, "rev-vdW-DF2": -0.55, "RPBE": 0.12}, "agreement": "The slab's 3 methods with dispersion agree on the sign, and span 0.21 eV, or 36% of r²SCAN+rVV10's value. RPBE, without dispersion, has the opposite sign to r²SCAN+rVV10.", "zero_point_term_to_add_eV": {"r²SCAN+rVV10": 0.02}}, {"quantity": "reaction energy", "definition": "The energy of the path's end less that of the reactants apart. It's negative where the step releases energy. The product is the minimum in which this path ends, and may not be the lowest.", "eV": {"r²SCAN+rVV10": -2.57, "HSE06-D3(BJ)": -2.74, "rev-vdW-DF2": -2.33, "RPBE": -1.63}, "agreement": "The slab's 3 methods with dispersion agree on the sign, and span 0.41 eV, or 16% of r²SCAN+rVV10's value. RPBE, without dispersion, has the same sign as r²SCAN+rVV10.", "zero_point_term_to_add_eV": {"r²SCAN+rVV10": 0.04}}], "rate_constants": {"about": "log₁₀ of rates in s⁻¹ over one saddle at one site, by harmonic transition-state theory. Each takes its method's energies, and r²SCAN+rVV10's quantum vibrations of the atoms that the zero-point terms cover, with those under 50 cm⁻¹ raised to that. The spread is that of the methods with dispersion. It isn't the whole error, since tunnelling, other paths, anharmonic motion and the other atoms' entropy are left out. None is given where a barrier is too low for the theory, or from a molecule that the method binds by under 3kT. They haven't been checked against measurements, and aren't rates of growth or etching.", "tables": [{"of": "From the gas over the saddle. It's for a free site and an ideal gas at 1 Torr, and holds while adsorbed molecules mostly desorb again. None is given where they would mostly fill the site.", "rates": [{"celsius": 400, "log10_per_second": {"r²SCAN+rVV10": 3.7, "HSE06-D3(BJ)": null, "rev-vdW-DF2": 2.9, "RPBE": -1.9}}, {"celsius": 600, "log10_per_second": {"r²SCAN+rVV10": 3.2, "HSE06-D3(BJ)": 4.1, "rev-vdW-DF2": 2.5, "RPBE": -1.2}, "spread_in_decades": 1.6}, {"celsius": 800, "log10_per_second": {"r²SCAN+rVV10": 2.8, "HSE06-D3(BJ)": 3.6, "rev-vdW-DF2": 2.3, "RPBE": -0.7}, "spread_in_decades": 1.3}, {"celsius": 1000, "log10_per_second": {"r²SCAN+rVV10": 2.7, "HSE06-D3(BJ)": 3.3, "rev-vdW-DF2": 2.2, "RPBE": -0.3}, "spread_in_decades": 1.1}]}, {"of": "From the adsorbed complex over the saddle. The molecule can desorb instead, so this doesn't rank gases by how readily they react.", "rates": [{"celsius": 400, "log10_per_second": {"r²SCAN+rVV10": 10.3, "HSE06-D3(BJ)": 10.1, "rev-vdW-DF2": 9.7, "RPBE": null}, "spread_in_decades": 0.6}, {"celsius": 600, "log10_per_second": {"r²SCAN+rVV10": 10.5, "HSE06-D3(BJ)": 10.4, "rev-vdW-DF2": 10.1, "RPBE": null}, "spread_in_decades": 0.4}, {"celsius": 800, "log10_per_second": {"r²SCAN+rVV10": 10.7, "HSE06-D3(BJ)": 10.5, "rev-vdW-DF2": 10.3, "RPBE": null}, "spread_in_decades": 0.4}, {"celsius": 1000, "log10_per_second": {"r²SCAN+rVV10": 10.8, "HSE06-D3(BJ)": 10.7, "rev-vdW-DF2": 10.5, "RPBE": null}, "spread_in_decades": 0.3}]}, {"of": "Backwards from the path's end over the saddle.", "rates": [{"celsius": 400, "log10_per_second": {"r²SCAN+rVV10": -3.1, "HSE06-D3(BJ)": -3.2, "rev-vdW-DF2": -2.1, "RPBE": -1.8}, "spread_in_decades": 1.1}, {"celsius": 600, "log10_per_second": {"r²SCAN+rVV10": 0.5, "HSE06-D3(BJ)": 0.5, "rev-vdW-DF2": 1.3, "RPBE": 1.6}, "spread_in_decades": 0.8}, {"celsius": 800, "log10_per_second": {"r²SCAN+rVV10": 2.8, "HSE06-D3(BJ)": 2.8, "rev-vdW-DF2": 3.5, "RPBE": 3.7}, "spread_in_decades": 0.7}, {"celsius": 1000, "log10_per_second": {"r²SCAN+rVV10": 4.4, "HSE06-D3(BJ)": 4.4, "rev-vdW-DF2": 5.0, "RPBE": 5.2}, "spread_in_decades": 0.6}]}]}, "notes": ["HSE06-D3(BJ)'s values are less sure, since the program warned of the surface before the step, the saddle, the path's end and the adsorbed complex (dispersion reference change)."], "states": {"about": "All of these are r²SCAN+rVV10's, unless a key names another method. An atom's number is its place in the cell, and a bonded neighbour is any atom within about 1.3 times the sum of the covalent radii, which at a saddle can be a mere contact. Energies count from the surface before the step, with any arriving gas far away. An imaginary wavenumber is from DFT's curvature along a direction that the optimiser's model gave, so its size is a lower limit. Stiff vibrations are the harmonic ones above 1300 cm⁻¹, of the atoms around the reacting bonds alone. Bader's charges are left out where their basins were doubtful, and on a slab with covalent bonds between like atoms, where their signs can mislead. Löwdin's are on another scale, and are too positive by the electrons that their orbitals miss, as their mean shows. Atoms' moments are Hirshfeld's. A slab's gap and edges are those of the whole thin slab at its k-points, surface states and underside included, so they aren't the material's own. Those points omit Γ, so they can overstate even the slab's gap, and serve only to compare states. Where a molecule has no bound empty level, its LUMO is a state of its box. The dipole is the whole cell's, and is positive where its positive end is on top.", "in_order": [{"state": "the surface before the step", "is": "a minimum", "bonded_neighbours_Å": {"Si11": "Si23 2.31, Si27 2.31, Si12 2.33", "Si12": "Si11 2.33, Si28 2.38, Si24 2.39"}, "loewdin_charges_e": {"Si11": 0.24, "Si12": -0.13, "mean of all atoms": 0.04}, "moments_muB": {"cell": 1.0, "Si8": 0.57}, "gap_eV": {"r²SCAN+rVV10": 0.56, "HSE06-D3(BJ)": 0.92}, "band_edges_from_the_vacuum_eV": {"r²SCAN+rVV10": {"highest_filled": -5.21, "lowest_empty": -4.65}, "HSE06-D3(BJ)": {"highest_filled": -5.36, "lowest_empty": -4.44}}, "dipole_e_Å": -0.23}, {"state": "the arriving gas", "is": "a molecule of Si₂H₆", "lengths_Å": {"Si146–H147": 1.48}, "stiff_vibrations_per_cm": [2209, 2214, 2215, 2216, 2224, 2225], "bonded_neighbours_Å": {"Si146": "H149 1.48, H148 1.48, H147 1.48, Si145 2.34", "H147": "Si146 1.48"}, "loewdin_charges_e": {"Si146": 0.4, "H147": -0.07, "mean of all atoms": 0.05}, "homo_lumo_gap_eV": {"r²SCAN+rVV10": 7.19, "HSE06-D3(BJ)": 7.45}}, {"state": "the adsorbed complex", "is": "a minimum off the path, the lowest that was found with the gas whole, which may lie at another site", "energy_eV": -0.58, "lengths_Å": {"Si146–H147": 1.48, "H148–Si9": 1.78, "Si146–Si9": 3.1}, "stiff_vibrations_per_cm": [1811, 2210, 2223, 2228, 2231, 2262], "bonded_neighbours_Å": {"Si9": "H148 1.78, Si21 2.35, Si25 2.35, Si10 2.40", "Si146": "H147 1.48, H149 1.48, H148 1.56, Si145 2.34", "H147": "Si146 1.48", "H148": "Si146 1.56, Si9 1.78"}, "loewdin_charges_e": {"Si9": 0.24, "Si146": 0.49, "H147": -0.04, "H148": -0.08, "mean of all atoms": 0.04}, "moments_muB": {"cell": 1.0, "Si8": 0.54}, "gap_eV": {"r²SCAN+rVV10": 0.64, "HSE06-D3(BJ)": 1.0}, "dipole_e_Å": 0.19, "other_bonds_since_the_reactants": "Si9–H148 formed"}, {"state": "the path's start", "is": "a minimum", "energy_eV": -0.5, "lengths_Å": {"Si146–Si12": 3.45, "H147–Si11": 1.84, "Si146–H147": 1.56}, "other_bonds_since_the_reactants": "Si16–H151 formed"}, {"state": "the saddle", "is": "a saddle", "energy_eV": -0.41, "lengths_Å": {"Si146–Si12": 2.94, "H147–Si11": 1.63, "Si146–H147": 1.68}, "angles_deg": {"H147–Si146–Si12": 78, "Si146–H147–Si11": 119}, "imaginary_wavenumber_per_cm": 152, "stiff_vibrations_per_cm": [1641, 1734, 2133, 2197, 2218, 2229], "bonded_neighbours_Å": {"Si11": "H147 1.63, Si27 2.33, Si23 2.34, Si12 2.39, Si146 2.86", "Si12": "Si28 2.35, Si11 2.39, Si24 2.39", "Si146": "H148 1.48, H149 1.50, H147 1.68, Si145 2.33, Si11 2.86", "H147": "Si11 1.63, Si146 1.68"}, "loewdin_charges_e": {"Si11": 0.24, "Si12": -0.2, "Si146": 0.47, "H147": -0.06, "mean of all atoms": 0.04}, "moments_muB": {"cell": 1.0, "Si8": 0.57}, "gap_eV": {"r²SCAN+rVV10": 0.57, "HSE06-D3(BJ)": 0.94}, "dipole_e_Å": 0.12, "other_bonds_since_the_reactants": "Si16–H151 formed"}, {"state": "the path's end", "is": "a minimum", "energy_eV": -2.57, "lengths_Å": {"Si146–Si12": 2.34, "H147–Si11": 1.49, "Si146–H147": 3.87}, "stiff_vibrations_per_cm": [1795, 2155, 2177, 2189, 2204, 2218], "bonded_neighbours_Å": {"Si11": "H147 1.49, Si23 2.34, Si27 2.35, Si12 2.41", "Si12": "Si146 2.34, Si28 2.35, Si24 2.37, Si11 2.41", "Si146": "H149 1.49, H148 1.49, Si12 2.34, Si145 2.35", "H147": "Si11 1.49"}, "loewdin_charges_e": {"Si11": 0.17, "Si12": 0.01, "Si146": 0.27, "H147": -0.05, "mean of all atoms": 0.04}, "moments_muB": {"cell": 1.0, "Si8": 0.58}, "gap_eV": {"r²SCAN+rVV10": 0.61, "HSE06-D3(BJ)": 0.98}, "dipole_e_Å": 0.11, "other_bonds_since_the_reactants": "Si16–H151 formed"}]}, "structures": {"about": "Positions in Å of the reacting groups and the atoms that hold them, with the vacuum along +z. The slab is periodic in its plane, so two bonded atoms may be printed a cell apart. The minima and saddles are r²SCAN+rVV10's.", "the path's start": "Si11 8.67 7.81 14.64; Si12 10.99 7.76 15.18; Si16 10.59 11.47 14.67; Si23 7.72 5.84 13.85; Si24 11.48 5.85 13.83; Si27 7.80 9.75 13.70; Si28 11.42 9.52 13.68; Si145 10.59 10.14 17.65; Si146 8.76 8.68 17.65; H147 8.07 8.38 16.29; H148 9.20 7.33 18.10; H149 7.64 9.17 18.49; H150 11.73 9.53 18.37; H151 11.15 10.68 16.31; H152 10.18 11.40 18.33", "the saddle": "Si11 8.59 7.79 14.70; Si12 10.94 7.78 15.12; Si16 10.59 11.48 14.66; Si23 7.73 5.81 13.82; Si24 11.47 5.83 13.83; Si27 7.81 9.75 13.71; Si28 11.41 9.55 13.65; Si145 10.81 10.12 17.61; Si146 9.23 8.42 17.42; H147 8.10 7.99 16.24; H148 9.72 7.13 17.95; H149 8.00 8.81 18.19; H150 12.05 9.51 18.16; H151 11.26 10.80 16.29; H152 10.35 11.28 18.41", "the path's end": "Si11 8.39 7.77 14.97; Si12 10.80 7.72 14.95; Si16 10.55 11.52 14.71; Si23 7.74 5.84 13.80; Si24 11.47 5.76 13.79; Si27 7.81 9.70 13.78; Si28 11.40 9.60 13.66; Si145 12.24 10.48 17.11; Si146 11.69 8.19 17.07; H147 7.91 7.77 16.38; H148 13.00 7.52 17.29; H149 10.79 7.88 18.21; H150 13.47 10.78 16.35; H151 11.15 11.34 16.40; H152 12.28 11.13 18.45"}, "run_times": ["relaxations with the learned potential PET-MAD and D3(BJ) (144 atoms): 64 s on 8 vCPUs (AMD EPYC).", "r²SCAN+rVV10 relaxation in our DFT code, with the learned potential PET-MAD choosing the steps, 10 runs (144 to 154 atoms): 328 to 1,309 s each on 16 vCPUs (AMD EPYC, Intel Xeon).", "r²SCAN+rVV10 single point in our DFT code, with a search for lower electronic states, 12 runs (144 to 152 atoms): 160 to 561 s each on 16 vCPUs (AMD EPYC, Intel Xeon).", "search for the step's paths with the learned potential PET-MAD and D3(BJ), 2 runs (152 to 165 atoms): 3,315 to 3,403 s each on 16 vCPUs (AMD EPYC).", "r²SCAN+rVV10 relaxation of a molecule in our DFT code, with the learned potential PET-MAD choosing the steps (8 atoms): 16 s on 8 vCPUs (AMD EPYC).", "r²SCAN+rVV10 single point of a molecule in our DFT code, with a search for lower electronic states (8 atoms): 25 s on 8 vCPUs (AMD EPYC).", "r²SCAN+rVV10 search for saddles and their ends in our DFT code, with the learned potential PET-MAD choosing the steps (152 atoms): 2,719 s on 16 vCPUs (AMD EPYC).", "rev-vdW-DF2 single point of a molecule in our DFT code, with a search for lower electronic states (8 atoms): 11 s on 8 vCPUs (AMD EPYC).", "RPBE single point of a molecule in our DFT code, with a search for lower electronic states (8 atoms): 6 s on 8 vCPUs (AMD EPYC).", "HSE06-D3(BJ) single point of a molecule in our DFT code, with a search for lower electronic states (8 atoms): 13 s on 8 vCPUs (AMD EPYC).", "rev-vdW-DF2 single point in our DFT code, with a search for lower electronic states (144 atoms): 184 s on 16 vCPUs (AMD EPYC).", "RPBE single point in our DFT code, with a search for lower electronic states (144 atoms): 99 s on 16 vCPUs (AMD EPYC).", "HSE06-D3(BJ) single point in our DFT code, with a search for lower electronic states (144 atoms): 24 s on one H200.", "rev-vdW-DF2 single points on 3 structures in our DFT code, with a search for lower electronic states (152 atoms): 510 s on 16 vCPUs (AMD EPYC).", "RPBE single points on 3 structures in our DFT code, with a search for lower electronic states (152 atoms): 410 s on 16 vCPUs (AMD EPYC).", "HSE06-D3(BJ) single points on 3 structures in our DFT code, with a search for lower electronic states (152 atoms): 72 s on one H200.", "r²SCAN+rVV10 force constants by finite differences in our DFT code, 4 runs (144 to 152 atoms): 1,581 to 2,648 s each on 16 vCPUs (AMD EPYC).", "r²SCAN+rVV10 force constants by finite differences in our DFT code (8 atoms): 80 s on 8 vCPUs (AMD EPYC)."]}